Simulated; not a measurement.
{"material": "AgAuCd2", "space_group": "Fm-3m (225)", "method": "Plane-wave PAW DFT in our DFT code, on a perfect, fully ordered crystal, which may really be disordered, or stable only at another pressure or temperature. The main method, r²SCAN, relaxed it at 0 K within its space group, and searched its primitive cell for a lower electronic or magnetic state. Its Fermi surface is in r²SCAN, PBEsol, LAK (the meta-GGA of Lebeda, Aschebrock and Kümmel), HSE06 and r²SCAN with spin–orbit coupling, all from that structure and any moments, with no further search. Spin–orbit coupling is left out unless it's named. The interpolated bands were cut into sheets at a row of energies, for a thermal mean at 295 K, and Chambers's formula was summed over the electrons' semiclassical orbits on them, without magnetic breakdown. Except in any section on phonons, the scattering isn't calculated. Every state is assumed to have either the same mean free path λ or the same relaxation time, whose size then cancels from the weak-field Hall coefficient.", "definitions": "The Hall tensor R is that of E = (R B) × J, and is negative for electrons. Its mean is a third of its trace. The Hall density is 1/|eR|, from that mean, and counts the carriers only for a single round pocket. ρλ is the resistivity times an equal path, and its mean is that of the mean conductivity. The Hall mobility is the size of the mean R over the mean resistivity, so in an anisotropic metal it mixes directions. It's left out where the anisotropy is extreme, or puts it above the mobility for every choice of axes. The ballistic conductance is per area of the named plane. x lies along a, y in the plane of a and b, and z at right angles to both.", "tests": "Our tests, as shares of a Hall tensor's largest component (or of 0.5e-10 m³/C, if that is more), for assumed scattering: in the main method, finer meshes and sheets moved about 4,000 metals' tensors at 0 K by a median 0.3%, about one in 100 by over 10%, and the worst by 56%. Our own sum over the triangles stands in for the orbits where the usual sheets failed, where ρλ differs over tenfold between directions, or where the tensors at 0 and 295 K lie very far apart. In PBEsol, VASP with BoltzTraP2 repeated 131 cells of up to 8 atoms within a median 2.5% for equal paths and 5% for equal times, though a tenth were over about 20% off, and the worst 73%. The finer settings moved the mean transverse magnetoresistance at 100 T nm by a median 0.3% of itself and up to 20%, where it's over 0.001%. HSE06's k-mesh is twice as coarse as the others', and neither it nor the phonons' meshes were tested.", "lab_check": "Our Hall coefficients missed their lab check, which was fixed beforehand for equal paths. In 15 nonmagnetic compounds at room temperature, two of them silicides and none an aluminide, the main method's differed from the measured ones by a median 59%, with one sign wrong, and 5 of 14 elements' signs were wrong too. For equal times the compounds' differed by 57%, with no sign wrong. With the phonons' own scattering they differed by 39%, with no sign wrong, in the 14 that gave a value. Most of the measurements are of films or were read off figures, and three doubtful ones were left out. Other studies of three of our worst misses, which we looked for only afterwards, differ from those used by up to tenfold and lie nearer to ours, so these figures may overstate our errors up to twofold.", "doubts": ["Some of these results are doubtful; see the notes after them."], "with_the_phonons'_scattering": {"method": "The linearised Boltzmann equation was solved at 295 K, at each functional's own 0 K lattice and without spin–orbit coupling, with harmonic phonons and their couplings from density-functional perturbation theory. It leaves out thermal expansion, anharmonicity, defects and all other scattering. The mean free path is ρλ over the resistivity, averaged over three axes.", "no_result": {"r²SCAN": "Its harmonic phonons have imaginary modes, of up to 2.4i meV, beside which the scattering has no converged value.", "PBEsol": "Its harmonic phonons have imaginary modes, of up to 2.8i meV, beside which the scattering has no converged value.", "RPBE": "Its harmonic phonons have imaginary modes, of up to 2.5i meV, beside which the scattering has no converged value."}}, "Hall_coefficient_at_295_K_for_assumed_scattering_1e-10_m3_C": {"r²SCAN": {"equal_mean_free_paths": 0.55, "equal_relaxation_times": 0.332}, "PBEsol": {"equal_mean_free_paths": 0.547, "equal_relaxation_times": 0.317}, "LAK": {"equal_mean_free_paths": 0.556, "equal_relaxation_times": 0.372}, "HSE06": {"equal_mean_free_paths": 0.588, "equal_relaxation_times": 0.386}, "r²SCAN with spin–orbit coupling": {"equal_mean_free_paths": 0.565, "equal_relaxation_times": 0.341}}, "its_mean_for_equal_paths": {"sign": "All 5 methods with a value have it positive, though they share that assumption.", "range_across_methods_1e-10_m3_C": 0.041, "as_percent_of_their_mean_size": 7.3}, "from_that_mean": {"r²SCAN": {"sign": "as of holes", "Hall_density_1e22_per_cm3": 11.4, "Hall_density_per_atom": 2.13, "Hall_mobility_for_each_nm_of_path_cm2_V_s": 0.57}, "PBEsol": {"sign": "as of holes", "Hall_density_1e22_per_cm3": 11.4, "Hall_density_per_atom": 2.14, "Hall_mobility_for_each_nm_of_path_cm2_V_s": 0.571}, "LAK": {"sign": "as of holes", "Hall_density_1e22_per_cm3": 11.2, "Hall_density_per_atom": 2.1, "Hall_mobility_for_each_nm_of_path_cm2_V_s": 0.572}, "HSE06": {"sign": "as of holes", "Hall_density_1e22_per_cm3": 10.6, "Hall_density_per_atom": 1.99, "Hall_mobility_for_each_nm_of_path_cm2_V_s": 0.613}, "r²SCAN with spin–orbit coupling": {"sign": "as of holes", "Hall_density_1e22_per_cm3": 11.1, "Hall_density_per_atom": 2.07, "Hall_mobility_for_each_nm_of_path_cm2_V_s": 0.579}}, "by_band_in_r²SCAN_for_equal_paths": {"about": "The bands near the Fermi level, upwards in energy, but for those with next to no part. Two that a screw axis sticks together on a face of the zone count as one.", "bands": [{"percent_of_the_conductivity": 13.6, "part_of_the_mean_Hall_coefficient_1e-10_m3_C": 0.511}, {"percent_of_the_conductivity": 41.9, "part_of_the_mean_Hall_coefficient_1e-10_m3_C": 0.409}, {"percent_of_the_conductivity": 44.5, "part_of_the_mean_Hall_coefficient_1e-10_m3_C": -0.371}]}, "magnetoresistance": {"about": "The rise of the resistivity in a field, in % and to no finer than 0.001, for equal paths. It depends only on the field times the path. A mean is over fields and currents along x, y and z. These values have no lab check.", "transverse_mean": {"r²SCAN": {"100 T nm": 0.59, "1000 T nm": 22.0}, "PBEsol": {"100 T nm": 0.63, "1000 T nm": 22.0}, "LAK": {"100 T nm": 0.55, "1000 T nm": 21.0}, "HSE06": {"100 T nm": 0.62, "1000 T nm": 22.0}, "r²SCAN with spin–orbit coupling": {"100 T nm": 0.53, "1000 T nm": 21.0}}, "longitudinal_mean": {"r²SCAN": {"100 T nm": 0.35, "1000 T nm": 12.0}, "PBEsol": {"100 T nm": 0.38, "1000 T nm": 13.0}, "LAK": {"100 T nm": 0.32, "1000 T nm": 12.0}, "HSE06": {"100 T nm": 0.32, "1000 T nm": 11.0}, "r²SCAN with spin–orbit coupling": {"100 T nm": 0.31, "1000 T nm": 12.0}}}, "Fermi_surface": {"r²SCAN": {"rho_lambda_1e-16_ohm_m2": 9.63, "mean_speed_1e5_m_s": 15.2, "ballistic_conductance_1e15_S_m2": {"(001)": 0.782, "(110)": 0.764, "(111)": 0.794}}, "PBEsol": {"rho_lambda_1e-16_ohm_m2": 9.58, "mean_speed_1e5_m_s": 14.6, "ballistic_conductance_1e15_S_m2": {"(001)": 0.788, "(110)": 0.769, "(111)": 0.798}}, "LAK": {"rho_lambda_1e-16_ohm_m2": 9.72, "mean_speed_1e5_m_s": 15.2, "ballistic_conductance_1e15_S_m2": {"(001)": 0.773, "(110)": 0.758, "(111)": 0.787}}, "HSE06": {"rho_lambda_1e-16_ohm_m2": 9.59, "mean_speed_1e5_m_s": 16.8, "ballistic_conductance_1e15_S_m2": {"(001)": 0.784, "(110)": 0.766, "(111)": 0.799}}, "r²SCAN with spin–orbit coupling": {"rho_lambda_1e-16_ohm_m2": 9.76, "mean_speed_1e5_m_s": 14.9, "ballistic_conductance_1e15_S_m2": {"(001)": 0.77, "(110)": 0.755, "(111)": 0.783}}}, "at_0_K": {"Hall_coefficient_1e-10_m3_C": {"r²SCAN": {"equal_mean_free_paths": 0.549, "equal_relaxation_times": 0.332}}, "largest_change_of_a_component_with_finer_meshes_and_sheets_in_r²SCAN": {"equal_mean_free_paths": {"1e-10_m3_C": 0.001, "percent_of_the_largest_component": 0.1}, "equal_relaxation_times": {"1e-10_m3_C": 0.001, "percent_of_the_largest_component": 0.4}}}, "copper_calculated_likewise": {"Hall_coefficient_at_295_K_1e-10_m3_C": {"with_the_phonons'_scattering": {"r²SCAN": -0.399, "PBEsol": -0.389, "RPBE": -0.477}, "equal_mean_free_paths": {"r²SCAN": -0.357, "PBEsol": -0.358, "LAK": -0.35, "HSE06": -0.375}, "equal_relaxation_times": {"r²SCAN": -0.452, "PBEsol": -0.453, "LAK": -0.444, "HSE06": -0.472}}, "transverse_magnetoresistance_at_100_T_nm_percent": {"r²SCAN": 0.027, "PBEsol": 0.027, "LAK": 0.027, "HSE06": 0.028}}, "structure_in_r²SCAN": {"conventional_cell": {"lengths_A": [6.6923, 6.6923, 6.6923], "angles_deg": [90.0, 90.0, 90.0]}, "primitive_vectors_A": [[0.0, 3.3462, 3.3462], [3.3462, 0.0, 3.3462], [3.3462, 3.3462, 0.0]], "fractional_sites": [["Ag", 0.0, 0.0, 0.0], ["Au", 0.5, 0.5, 0.5], ["Cd", 0.25, 0.25, 0.25], ["Cd", 0.75, 0.75, 0.75]]}, "notes_on_the_results": {"doubts": ["In HSE06 the program warned of a possible lower state, with a gap or unpaired spins, though true metals can get that warning too. None was searched for.", "Its lattice has imaginary harmonic phonons at 295 K in r²SCAN, PBEsol and RPBE, of up to 2.8i meV. Whether the real crystal keeps this structure wasn't calculated. In r²SCAN and PBEsol the program warned that its phonons hadn't converged with their meshes."]}, "run_times": ["r²SCAN relaxation of the crystal, with a search for lower electronic states, in our DFT code (4 atoms): 21 s on 32 vCPUs (AMD EPYC).", "r²SCAN Fermi sheets at 295 K, with their orbits in a magnetic field, in our DFT code (4 atoms): 177 s on 16 vCPUs (AMD EPYC 9755).", "r²SCAN Fermi sheets at 0 K, with their orbits in a magnetic field, in our DFT code, 2 runs (4 atoms): 20 to 33 s each on 16 vCPUs (Intel Xeon).", "PBEsol Fermi sheets at 295 K, with their orbits in a magnetic field, in our DFT code (4 atoms): 91 s on 16 vCPUs (AMD EPYC).", "LAK Fermi sheets at 295 K, with their orbits in a magnetic field, in our DFT code (4 atoms): 72 s on 16 vCPUs (Intel Xeon).", "HSE06 Fermi sheets at 295 K, with their orbits in a magnetic field, in our DFT code (4 atoms): 122 s on 16 vCPUs (Intel Xeon).", "r²SCAN with spin–orbit coupling Fermi sheets at 295 K, with their orbits in a magnetic field, in our DFT code (4 atoms): 84 s on 16 vCPUs (AMD EPYC).", "r²SCAN phonons and their Hall coefficient, in our DFT code (4 atoms): 934 s on 32 vCPUs (AMD EPYC 9755).", "PBEsol relaxation of the crystal, with a search for lower electronic states, in our DFT code (4 atoms): 16 s on 32 vCPUs (AMD EPYC).", "PBEsol phonons and their Hall coefficient, in our DFT code (4 atoms): 423 s on 32 vCPUs (AMD EPYC).", "RPBE relaxation of the crystal, with a search for lower electronic states, in our DFT code (4 atoms): 43 s on 32 vCPUs (Intel Xeon).", "RPBE phonons and their Hall coefficient, in our DFT code (4 atoms): 530 s on 32 vCPUs (AMD EPYC)."]}